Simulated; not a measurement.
{"material": "amorphous Ta₀.₇Lu₀.₃O₂.₂ on 4H-SiC", "family": "amorphous insulators on GaN and silicon carbide", "design": {"channel": "4H-SiC", "host": "Ta", "guest": "Lu", "share": 0.3, "nitrogen": 0}, "what": "one cell of amorphous Ta₀.₇Lu₀.₃O₂.₂", "formula": "Lu9Ta21O66", "method": "Quenched from the melt with the learned potential PET-MAD, which also gave the vibrations, and relaxed with its cell in r²SCAN (our DFT code). The gap with vibrations is from one snapshot, so its difference from the gap at rest is noisy. A gap is at Γ. It passes over one filled level for every 20 anions, and up to as many empty ones that are spread over fewer than ten atoms. The optical permittivity is from r²SCAN in VASP.", "check_against_measurements": {"summary": "Barriers for holes were compared with 18 photoemission values from three groups, mostly of simple oxides on GaN. A change of insulator within one group's values was 0.63 eV off, against 1.03 eV for predicting no change, but among the metal oxides alone it was hardly better than predicting no change. Barriers for electrons failed the same check (1.6 eV off, no better than no change), and oxynitrides, the interface's own dipole and the other properties are unchecked.", "properties": {"barrier for holes": {"bar": "missed, with an error in a change of 0.63 eV, where 0.5 was allowed and predicting no change gives 1.03", "least_change_taken_as_resolved": "0.65 eV"}}, "failed": {"barrier for electrons": "an error in a change of 1.63 eV, against a bar of 0.50 and 1.60 for predicting no change"}}, "known_limit": "Against 12 measured cases on GaN and SiC, ten of this method's conduction edges were within about 0.8 eV, as often high as low. MgO's was about 3 eV too low, and that of an oxide of Al and Ti 1.5 eV too high. So a change in the barrier for electrons between insulators was no better than predicting none.", "caveats": ["By our own rule, a cell is partly crystallised if its cations' strongest Bragg peak is over half a perfect crystal's. Glassy ones have 0.15 to 0.4 of it, and some lie between.", "The hybrid's gaps of these glasses can miss those of real films by about 2 eV either way. Silica's is 9.9 eV against a measured 8.9 (Afanas'ev and Stesmans, 2000), and MgO's barriers on GaN are 2.3 eV for holes and 0.1 for electrons, against a measured 1.2 and 2.8 (Supardan and colleagues, 2019)."], "quench_ps": 14.1, "partly_crystallised": false, "density_g_cm3": 7.81, "optical_permittivity_zz": 3.803, "gap_ev": {"r2scan": 4.216, "hse06": 5.321, "dielectric_dependent_pbe0": 6.213, "dielectric_dependent_pbe0_with_vibrations": 5.806}, "cations": {"Lu": {"anions_around": 6.222, "median_bond_angstrom": 2.234}, "Ta": {"anions_around": 5.571, "median_bond_angstrom": 1.96}}, "largest_force_left_ev_angstrom": 0.022, "structure_from_learned_potential": {"lattice_angstrom": [[11.097, 0.0, 0.0], [0.0, 11.097, 0.0], [0.0, 0.0, 11.097]], "sites_fractional": [["O", 0.7009, 0.5291, 0.2415], ["O", 0.4467, 0.6899, 0.421], ["Lu", 0.2031, 0.8678, 0.1316], ["Lu", 0.4271, 0.0363, 0.5834], ["O", 0.4238, 0.8529, 0.1554], ["O", 0.093, 0.6189, 0.522], ["O", 0.0478, 0.8808, 0.9783], ["O", 0.4415, 0.8328, 0.8981], ["Ta", 0.9974, 0.429, 0.5211], ["Lu", 0.605, 0.505, 0.0721], ["O", 0.2809, 0.3047, 0.6539], ["Ta", 0.692, 0.0173, 0.834], ["O", 0.127, 0.157, 0.3988], ["Lu", 0.7676, 0.0765, 0.3308], ["O", 0.946, 0.4107, 0.3449], ["O", 0.479, 0.2364, 0.5412], ["Ta", 0.0149, 0.7457, 0.4336], ["O", 0.5472, 0.0341, 0.7493], ["O", 0.6834, 0.6676, 0.4778], ["O", 0.7952, 0.6093, 0.7663], ["Ta", 0.1797, 0.5928, 0.687], ["O", 0.0783, 0.6886, 0.7919], ["O", 0.6177, 0.0524, 0.199], ["Ta", 0.5922, 0.6366, 0.334], ["Ta", 0.8529, 0.2927, 0.0135], ["O", 0.2877, 0.3564, 0.9865], ["Lu", 0.969, 0.1916, 0.7421], ["O", 0.776, 0.9982, 0.503], ["O", 0.674, 0.4075, 0.6362], ["O", 0.5176, 0.3327, 0.0824], ["O", 0.8627, 0.6939, 0.0841], ["O", 0.0675, 0.9963, 0.1862], ["Lu", 0.1465, 0.8779, 0.7974], ["Ta", 0.1501, 0.9912, 0.3904], ["Ta", 0.4483, 0.7247, 0.0278], ["O", 0.913, 0.3399, 0.8579], ["O", 0.9302, 0.6699, 0.3195], ["Ta", 0.3356, 0.3073, 0.1614], ["O", 0.0068, 0.9803, 0.7073], ["O", 0.3166, 0.5466, 0.5851], ["Ta", 0.6082, 0.331, 0.4977], ["Ta", 0.5969, 0.1767, 0.0708], ["Ta", 0.9528, 0.9876, 0.0658], ["Ta", 0.7477, 0.8052, 0.1057], ["O", 0.7385, 0.24, 0.1443], ["O", 0.9672, 0.3414, 0.1292], ["O", 0.434, 0.5663, 0.9665], ["O", 0.2399, 0.4912, 0.8218], ["O", 0.2546, 0.9766, 0.5122], ["O", 0.5583, 0.0292, 0.9731], ["O", 0.3939, 0.1856, 0.8635], ["O", 0.4899, 0.0077, 0.3984], ["O", 0.958, 0.278, 0.5732], ["O", 0.0733, 0.5368, 0.0134], ["Ta", 0.0465, 0.2734, 0.2925], ["Lu", 0.8889, 0.5247, 0.1941], ["O", 0.7068, 0.2413, 0.4049], ["O", 0.7911, 0.4589, 0.0174], ["Ta", 0.4498, 0.9998, 0.2414], ["O", 0.2674, 0.9757, 0.9808], ["O", 0.8019, 0.0981, 0.7361], ["O", 0.8406, 0.934, 0.1921], ["O", 0.0449, 0.4727, 0.6905], ["O", 0.3061, 0.9878, 0.7427], ["O", 0.5408, 0.4646, 0.4218], ["O", 0.8529, 0.5165, 0.5325], ["O", 0.1437, 0.3825, 0.4284], ["O", 0.939, 0.1349, 0.9851], ["O", 0.4932, 0.6237, 0.1847], ["O", 0.9277, 0.1616, 0.2849], ["O", 0.2652, 0.7045, 0.0387], ["O", 0.7827, 0.9302, 0.9762], ["O", 0.2804, 0.4783, 0.1667], ["O", 0.1798, 0.2473, 0.1821], ["O", 0.6635, 0.7779, 0.2544], ["Ta", 0.3976, 0.0082, 0.8813], ["Ta", 0.717, 0.5759, 0.6249], ["O", 0.2708, 0.746, 0.6814], ["O", 0.7442, 0.8788, 0.7404], ["O", 0.4198, 0.1413, 0.1349], ["Ta", 0.8614, 0.924, 0.6229], ["O", 0.0014, 0.9273, 0.4591], ["Ta", 0.2398, 0.5296, 0.0094], ["Ta", 0.4273, 0.7054, 0.5899], ["O", 0.2794, 0.9986, 0.265], ["Lu", 0.3272, 0.3802, 0.4866], ["O", 0.3844, 0.3102, 0.3164], ["O", 0.1431, 0.8085, 0.3292], ["O", 0.6251, 0.7184, 0.0156], ["O", 0.5501, 0.6226, 0.6699], ["Lu", 0.9451, 0.5387, 0.8584], ["O", 0.4812, 0.8572, 0.602], ["O", 0.899, 0.7667, 0.5715], ["O", 0.7033, 0.1922, 0.93], ["Ta", 0.2705, 0.294, 0.8188], ["O", 0.137, 0.2033, 0.8314]]}, "structure_after_r2scan": {"lattice_angstrom": [[11.3, 0.054, 0.029], [0.054, 11.036, 0.168], [0.029, 0.168, 10.966]], "sites_fractional": [["O", 0.6933, 0.5235, 0.2475], ["O", 0.4516, 0.6992, 0.4246], ["Lu", 0.2006, 0.8684, 0.1306], ["Lu", 0.4287, 0.037, 0.5786], ["O", 0.4173, 0.8524, 0.1515], ["O", 0.0954, 0.6252, 0.5226], ["O", 0.0466, 0.8764, 0.9833], ["O", 0.4468, 0.8361, 0.8922], ["Ta", 0.0033, 0.4265, 0.5296], ["Lu", 0.599, 0.5034, 0.0748], ["O", 0.2806, 0.3127, 0.6494], ["Ta", 0.6923, 0.0191, 0.8267], ["O", 0.1275, 0.1559, 0.4016], ["Lu", 0.7601, 0.0808, 0.3219], ["O", 0.9416, 0.4065, 0.3545], ["O", 0.4777, 0.2375, 0.5478], ["Ta", 0.0085, 0.7462, 0.4335], ["O", 0.5496, 0.0384, 0.7415], ["O", 0.6846, 0.6555, 0.4766], ["O", 0.7957, 0.6043, 0.7732], ["Ta", 0.1863, 0.5991, 0.683], ["O", 0.0827, 0.6953, 0.7855], ["O", 0.6099, 0.045, 0.1933], ["Ta", 0.5869, 0.6371, 0.3356], ["Ta", 0.8479, 0.295, 0.0142], ["O", 0.2919, 0.3542, 0.9854], ["Lu", 0.9714, 0.186, 0.7602], ["O", 0.7829, 0.0033, 0.4997], ["O", 0.6737, 0.4044, 0.632], ["O", 0.5194, 0.3297, 0.0896], ["O", 0.8564, 0.69, 0.0831], ["O", 0.0659, 0.004, 0.1817], ["Lu", 0.1539, 0.8823, 0.803], ["Ta", 0.1521, 0.9897, 0.3913], ["Ta", 0.4481, 0.7269, 0.0262], ["O", 0.916, 0.3472, 0.8612], ["O", 0.9273, 0.6671, 0.3211], ["Ta", 0.3302, 0.2987, 0.1634], ["O", 0.0087, 0.9818, 0.7152], ["O", 0.3185, 0.556, 0.5775], ["Ta", 0.6015, 0.3316, 0.496], ["Ta", 0.5965, 0.1751, 0.0649], ["Ta", 0.9515, 0.9861, 0.0658], ["Ta", 0.7449, 0.8049, 0.1036], ["O", 0.7414, 0.2194, 0.1443], ["O", 0.9581, 0.3409, 0.1337], ["O", 0.4361, 0.5679, 0.9659], ["O", 0.2481, 0.4951, 0.8198], ["O", 0.2592, 0.968, 0.5091], ["O", 0.559, 0.032, 0.9654], ["O", 0.396, 0.1888, 0.8588], ["O", 0.4869, 0.0053, 0.3949], ["O", 0.9681, 0.2752, 0.5859], ["O", 0.0837, 0.5351, 0.0092], ["Ta", 0.0408, 0.2724, 0.2968], ["Lu", 0.8759, 0.5212, 0.2026], ["O", 0.6946, 0.2432, 0.3979], ["O", 0.7802, 0.4551, 0.0243], ["Ta", 0.4447, 0.9971, 0.2375], ["O", 0.2637, 0.9695, 0.9675], ["O", 0.8034, 0.1023, 0.7313], ["O", 0.8406, 0.9309, 0.1924], ["O", 0.0571, 0.4741, 0.6949], ["O", 0.3107, 0.9936, 0.7364], ["O", 0.5227, 0.463, 0.4189], ["O", 0.8622, 0.5157, 0.5472], ["O", 0.1424, 0.3873, 0.4271], ["O", 0.9352, 0.135, 0.9783], ["O", 0.4914, 0.6254, 0.1859], ["O", 0.9254, 0.16, 0.2962], ["O", 0.2676, 0.7059, 0.035], ["O", 0.7791, 0.9341, 0.9747], ["O", 0.2905, 0.4735, 0.1668], ["O", 0.1732, 0.2523, 0.1828], ["O", 0.6597, 0.7781, 0.254], ["Ta", 0.3997, 0.0108, 0.8767], ["Ta", 0.7206, 0.5712, 0.6301], ["O", 0.2839, 0.7456, 0.6938], ["O", 0.7482, 0.8816, 0.7384], ["O", 0.4153, 0.137, 0.123], ["Ta", 0.8683, 0.9292, 0.6213], ["O", 0.0071, 0.9276, 0.4683], ["Ta", 0.2468, 0.5296, 0.0069], ["Ta", 0.4345, 0.7065, 0.5979], ["O", 0.2761, 0.9988, 0.2607], ["Lu", 0.3267, 0.387, 0.4785], ["O", 0.3776, 0.2863, 0.3208], ["O", 0.1341, 0.8117, 0.3247], ["O", 0.6229, 0.7215, 0.0166], ["O", 0.5543, 0.618, 0.6773], ["Lu", 0.9553, 0.5452, 0.8547], ["O", 0.4889, 0.8576, 0.6045], ["O", 0.8932, 0.7675, 0.5705], ["O", 0.7012, 0.2013, 0.9251], ["Ta", 0.2715, 0.2973, 0.8164], ["O", 0.1432, 0.2033, 0.8346]]}, "run_times": ["r²SCAN and HSE06 on the channel's crystal in our DFT code (8 atoms): 8 s on 16 vCPUs (Intel Xeon).", "melt, quench and vibrations of the glass with PET-MAD, 6 runs (96 atoms): 981 to 3,598 s each on 4 vCPUs (AMD EPYC, Intel Xeon).", "r²SCAN relaxation of the glass in our DFT code, 6 runs (96 atoms): 207 to 634 s each on 16 vCPUs (AMD EPYC, Intel Xeon).", "levels of the glass in our DFT code, once with HSE06 and twice with dielectric-dependent PBE0, 6 runs (96 atoms): 291 to 834 s each on 16 vCPUs (AMD EPYC, Intel Xeon).", "melt and quench of the insulator on the channel with PET-MAD, 10 runs (276 atoms): 590 to 1,591 s each on 16 vCPUs (AMD EPYC, Intel Xeon).", "r²SCAN relaxation of the stack in our DFT code, 10 runs (372 atoms): 273 to 892 s each on 16 vCPUs (Intel Xeon)."]}